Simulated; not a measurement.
{"formula": "C10H9ClN4OS", "space_group": "P-1", "property": "refractive index and optical absorption", "method": {"name": "r²SCAN+rVV10 by independent particles, moved to HSE06's gap, without excitons, local fields, phonons or spin–orbit coupling", "program": "dft", "known_error": "In our tests on three crystals of molecules or rare-gas atoms the refractive index was 6 to 9% too high, partly because their relaxed cells are denser than the measured ones."}, "notes": ["Local fields, which are strong in a molecule or a molecular ion, would lower the index most along its bonds, and can halve the birefringence, though they hardly changed a carbonate's.", "The onsets rest on HSE06's gap, which is too narrow in such crystals, and leave out excitons, which lower a real edge and so take back much of that error, or reverse it. In our two tests, that gap lay 0.3 and 0.4 eV above the measured edge of absorption.", "Coordinates of k are in the reciprocal axes of the conventional cell.", "The remaining notes are on the crystal's structure and ground state.", "In a crystal of molecules, the gap in r²SCAN+rVV10 was typically 35 to 45% narrower than by G₀W₀ in our tests."], "values": {"refractive_index_at_long_wavelengths": 1.87, "electronic_permittivity": 3.5, "refractive_index_at_589_nm": 1.94, "refractive_index_at_589_nm_by_polarisation": {"nearly perpendicular to the ac plane": 1.78, "at 24° from c": 1.85, "at 28° from a": 2.16}, "birefringence_at_long_wavelengths": 0.315, "birefringence_at_589_nm": 0.373, "abbe_number": 17, "onset_of_direct_absorption_at_1_per_μm_eV": 3.76, "onset_above_band_gap_eV": 0.02, "onset_of_direct_absorption_at_10_per_μm_eV": 3.94, "direct_absorption_at_589_nm_per_μm": 0, "efficiency_of_an_ideal_solar_cell_0.5_μm_thick_by_direct_absorption_percent": 0.4}, "structure": {"cell": {"a": 6.751, "b": 7.017, "c": 11.895, "alpha": 83.33, "beta": 85.84, "gamma": 74.82}, "sites": [["C", "2i", 0.0138, 0.2019, 0.1065], ["C", "2i", 0.042, 0.3145, 0.7831], ["C", "2i", 0.0504, 0.8567, 0.1768], ["C", "2i", 0.0655, 0.2718, 0.5735], ["C", "2i", 0.0727, 0.9537, 0.8539], ["C", "2i", 0.1649, 0.2918, 0.6737], ["C", "2i", 0.2265, 0.1659, 0.0982], ["C", "2i", 0.2628, 0.8255, 0.168], ["C", "2i", 0.3522, 0.9792, 0.1289], ["C", "2i", 0.3962, 0.2508, 0.4721], ["H", "2i", 0.0295, 0.8036, 0.6021], ["H", "2i", 0.0814, 0.5493, 0.228], ["H", "2i", 0.0825, 0.6519, 0.9184], ["H", "2i", 0.1434, 0.3341, 0.8459], ["H", "2i", 0.2048, 0.1534, 0.3269], ["H", "2i", 0.2387, 0.9251, 0.8479], ["H", "2i", 0.3611, 0.68, 0.1928], ["H", "2i", 0.3867, 0.719, 0.4253], ["H", "2i", 0.5175, 0.9532, 0.1224], ["O", "2i", 0.1169, 0.7252, 0.4314], ["N", "2i", 0.1009, 0.2427, 0.3771], ["N", "2i", 0.1926, 0.2492, 0.4764], ["N", "2i", 0.3561, 0.2968, 0.6709], ["N", "2i", 0.4632, 0.2779, 0.5726], ["S", "2i", 0.453, 0.7778, 0.6449], ["Cl", "2i", 0.3388, 0.3589, 0.0495]], "relaxed_in": "r²SCAN+rVV10", "starting_structure": "a measured one from the Crystallography Open Database"}, "ground_state": {"method": "r²SCAN+rVV10", "program": "dft", "energy_above_hull_meV_per_atom": 299, "magnetic_order": "none"}, "notes_on_the_results": {"notes": ["Every transition is moved up by 0.83 eV, which makes the least direct gap 3.76 eV, as in HSE06. The band gap in HSE06 is 3.74 eV, and without phonons nothing is absorbed between the two.", "The transition across r²SCAN+rVV10's least direct gap, at the zone-boundary point k = (0.5, 0.5, 0.5), is weak: its Kane energy 2|p|²/m is 0.24 eV, as a mean over polarisations. The first transition at that point whose mean Kane energy is 1 eV or more lies 0.90 eV higher.", "Some polarisation reaches 1 per μm at 3.76 eV, and at 3.90 eV all of them do, a spread of 0.14 eV. The first polarisation lies at 20° from a and the last at 19° from b, 82° apart.", "Up to 11 eV, the mean ε₂, smoothed by 0.1 eV, has 5 peaks, of which the lowest in energy and the most prominent are 1.2 at 4.0 eV, 5.3 at 4.7 eV, 3.7 at 5.5 eV and 5.6 at 6.1 eV.", "The remaining notes are on the crystal's structure and ground state.", "Its volume ends 6% smaller than in the measured structure from which it began. The calculation leaves out thermal and zero-point expansion."]}, "run_times": {"this_property": ["HSE06 single point with band energies (52 atoms, 18 k-points, bands at 8 k-points): 34 s on 32 vCPUs (AMD EPYC).", "r²SCAN+rVV10 single point with independent-particle optics (52 atoms, 32 k-points, 16-point k-mesh for the optics, 217 bands, k·p interpolation between the k-points): 40 s on 16 vCPUs (AMD EPYC).", "r²SCAN+rVV10 single point with independent-particle optics (52 atoms, 32 k-points, 1 k-point for the optics, 74 empty bands): 29 s on 16 vCPUs (AMD EPYC).", "Together these used 37 vCPU-minutes."]}}